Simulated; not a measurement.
{"formula": "MgV2O6", "space_group": "C2/m", "property": "point defect", "of": {"defect": "N on O's site", "site": ["O", "4i", 0.3085, 0, 0.4364]}, "method": {"name": "r²SCAN supercell at one k-point, searched from several starting structures in PBEsol, corrected for its size, and set against HSE06's band edges", "program": "VASP 6.6.1, with our DFT code for the band edges and the permittivity, and pydefect 0.10.1 for the correction", "known_error": "Twenty-four acceptors' levels were 0.26 eV from measured ones on average, and mostly too deep; formation energies were 0.5 eV off for Schottky and Frenkel pairs, nearly all in halides, and a like calculation of neutral oxygen vacancies was 0.8 eV off."}, "notes": ["Its structure at a charge of +1 isn't described here, and may differ by bonds that are broken or made. No charge more positive than +3 was calculated, though it may reach one, so a level may be missing, and the formation energy too high. Only the nearest neighbours are listed, so longer bonds may be left out. In such a compound of V, HSE06's gap may be too wide as well as too narrow, and the levels' depths err with it. The edges' error also passes into the formation energies of charged states, and of those with a shallow or localised carrier.", "The remaining notes are on the crystal's structure and ground state.", "A real form can lie above another if it is made at high pressure or temperature. DFT can also misrank two forms, as r²SCAN puts rutile above anatase, and hcp Co above bcc.", "In our tests on thirteen oxides of pentavalent V, the gap in r²SCAN was from 13% narrower than the measured one to 30% wider, and more often wider."], "caution": "Some of these results are doubtful; see the notes after them.", "values": {"host_band_gap_eV": 4.16, "stable_charges": null, "transition_levels": [{"charges": "+3/+2", "above_valence_band_eV": 1.67, "below_conduction_band_eV": 2.49}, {"charges": "+2/+1", "above_valence_band_eV": null, "below_conduction_band_eV": null}, {"charges": "+1/-1", "above_valence_band_eV": null, "below_conduction_band_eV": null}], "formation_energy_with_fermi_level_at_valence_band_top_eV": {"+3": -1.14, "+2": 0.53, "+1": null, "0": 4.46, "-1": 6.37}, "formation_energy_with_fermi_level_in_mid_gap_eV": null, "growth_for_these_energies": {"favours_the_defect": "most", "chemical_potentials_from_elements_at_0_K_eV": {"N": -1.03, "O": -1.38}, "in_equilibrium_with": ["N₂ gas at 1000 K and 1 bar", "solid Mg₂V₂O₇ from the Materials Project", "solid V₆O₁₃ from the Materials Project"]}, "unpaired_electrons": {"+3": 0, "+2": 1, "+1": 0, "-1": 0}, "capture_of_a_carrier": {"charge_before": 0, "captures": "electron", "zero_phonon_line_eV": 2.24, "relaxation_energy_eV": 0.8, "mean_phonon_energy_meV": 71, "huang_rhys_factor": 11.3, "classical_barrier_to_nonradiative_capture_eV": 0.65, "emission_peak_if_radiative_eV": 1.44, "emission_width_at_300_K_eV": 0.6}}, "structure": {"cell": {"a": 9.327, "b": 3.439, "c": 6.784, "beta": 111.58}, "sites": [["Mg", "2a", 0, 0, 0], ["V", "4i", 0.1952, 0, 0.6596], ["O", "4i", 0.0416, 0, 0.7267], ["O", "4i", 0.3085, 0, 0.4364], ["O", "4i", 0.3488, 0, 0.8853]], "relaxed_in": "r²SCAN", "starting_structure": "a measured one from the Crystallography Open Database"}, "ground_state": {"method": "r²SCAN", "program": "our DFT code", "energy_above_hull_meV_per_atom": 13, "magnetic_order": "none"}, "notes_on_the_results": {"notes": ["Charges from +3 to −1 were calculated, in a supercell of 72 atoms whose images lie 9.7 Å apart. There, at one mean-value k-point, away from Γ, VASP relaxed 16 defect structures with PBEsol, and then, with r²SCAN, the best at each charge that the defect held. A relaxation stops, often at its first step in the second functional, once it is predicted to gain under 4 meV more in the first or 8 meV in the second, and that gain is counted. One that runs out of steps may have up to 50 meV left. The size correction (after Kumagai and Oba) uses a static permittivity of 8.1 to 19.4 by axis. Of three sites it is on the one that is lowest at a charge of −1, by 0.37 and 0.43 eV in PBEsol. Its other charges were started only there, and on another site its levels may differ.", "Aligned by the mean electrostatic potential, HSE06's valence-band top lies 0.66 eV below r²SCAN's, and its conduction-band bottom 0.54 eV above r²SCAN's, whose gap is 2.95 eV with the supercell's settings. Unless it is said below, a deep level stays put while those edges move, so its depth changes by that edge's shift.", "At a charge of −1, it has 3 V at 1.81 to 2.05 Å, where O had 3 V at 1.83 to 2.14 Å. At a charge of +2, with one unpaired electron and 82% of the atoms' spin on one N and one O, it has 1 O at 1.30 Å and 2 V at 1.91 to 2.02 Å, where O had 3 V at 1.83 to 2.14 Å, and lies 0.7 Å off the site, and one O atom has moved 0.9 Å towards the defect's site. At a charge of +3, it has 2 O at 1.40 Å and 2 V at 1.94 to 1.99 Å, where O had 3 V at 1.83 to 2.14 Å, and lies 0.7 Å off the site, and one O atom has moved 1.3 Å towards the defect's site.", "At a charge of 0 the defect can capture an electron from the conduction-band bottom, which frees 2.24 eV. The atoms then move, by 1.5 amu^½ Å in mass-weighted distance, and give 0.80 eV to phonons, so the emission peaks at 1.44 eV. Of that relaxation, 0.28 eV is the correction for the cell's size, mostly for the ions' polarisation beyond it. The motion and its forces are only those within the cell. By the forces that set off that motion, the phonons' mean energy is 71 meV, and so the Huang–Rhys factor is 11. That makes the band 0.56 eV wide at half its height in the cold, and 0.60 eV at 300 K. The two states' parabolas cross 0.65 eV up, which is the classical barrier to capture without light. Any error in HSE06's gap passes into these energies. This capture is at the level (0/−1), 1.91 eV above the valence-band top and 2.24 eV below the conduction-band bottom. That isn't among the levels above, since the state at a charge of 0 misses being stable by 0.03 eV where it comes nearest. In that state, with one unpaired electron and 54% of the atoms' spin on one N, it has 3 V at 1.89 to 2.17 Å, where O had 3 V at 1.83 to 2.14 Å. Stiff modes rule the phonons' mean energy, so the Huang–Rhys factor is a lower bound. The electron is taken from its band's edge, though by this method it first traps itself in this crystal, by 0.42 eV, which would lower the zero-phonon line by as much. In our tests in GaN, this method's emission peaks were 0.15 to 0.9 eV too low.", "The closed shell at a charge of +1 came out unstable beside a stable open one, from whose structure it wasn't started. So a lower form or spin of it may have been missed, and its energy and levels aren't settled. That charge may be the lowest in mid-gap, so the energy there isn't settled.", "These numbers aren't settled, and are only for information. The charges that came out stable are +3, +2 and −1. With the Fermi level at the valence-band top, the formation energy came out at 2.69 eV at a charge of +1. Counted from the valence-band top, the runs put the level (+2/−1) at 1.95 eV. In mid-gap the formation energy came out at 4.29 eV.", "N₂ and O₂ are taken as no richer than at 1000 K and 1 bar, and all else is at 0 K. With the Fermi level less than 0.38 eV above the valence-band top its energy is below zero, so it would form until it had pushed the Fermi level back.", "The remaining notes are on the crystal's structure and ground state.", "The crystal lies 13 meV per atom above another structure of this formula, one built by analogy with a form of NiV₂O₆, in space group C2/c."]}, "run_times": {"this_property": ["Our DFT code, r²SCAN single point (9 atoms, 108 k-points): 7 s on 4 vCPUs (AMD EPYC).", "Our DFT code, HSE06 single point with band energies (9 atoms, 108 k-points, bands at 6 k-points): 45 s on 16 vCPUs (AMD EPYC).", "Our DFT code, r²SCAN single point with band energies (9 atoms, 240 k-points, bands at 4 k-points): 8 s on 4 vCPUs (AMD EPYC).", "Our DFT code, r²SCAN DFPT Γ-point phonons, permittivity and Born charges with their ground state (9 atoms, 108 k-points, 108-point k-mesh for the density and further k-points of its own for the field's response): 13 s on 16 vCPUs (AMD EPYC).", "pydefect, finite-size charge corrections, 26 runs: 2 to 4 s each on 4 vCPUs (Intel Xeon), summing to 59 s.", "Its runs, timed or not, include those on the perfect crystal, and any on an element, but not those behind its hull of competing phases."]}}